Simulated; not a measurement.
{"formula": "Gd3Bi2O8", "space_group": "Cm", "property": "magnetic ordering temperature, exchange couplings and magnons", "method": {"name": "r²SCAN fit to collinear orders' energies, with a classical Monte Carlo", "program": "The DFT code and UppASD 6.0.2", "known_error": "Our tests had too few crystals with such spins to give its error."}, "notes": ["The couplings are from the energies of collinear orders, with the relaxed crystal held. 38 runs were made, in cells of up to 26 atoms. The k-meshes have 48 to 108 points.", "The Curie–Weiss temperature is much rougher than an ordering temperature, and can have the wrong sign where couplings compete.", "With the same couplings, quantum spins S would have mean-field and Curie–Weiss temperatures (S + 1)/S times as large as these classical ones.", "The model leaves out the spins' dipolar energy, which matters where they order at a few kelvin.", "An element's sites are numbered as they come in the structure.", "The values leave out spin–orbit coupling.", "The remaining notes are on the crystal's structure and ground state.", "The ground state's band edges weren't searched for again with spin–orbit coupling, so its gap with that may be too wide. The ground state's two gaps alone don't show whether spin–orbit coupling has inverted the bands.", "r²SCAN can choose the wrong magnetic order, or give one to a crystal that really has none."], "caution": "Some of these results are doubtful; see the notes after them.", "structure": {"cell": {"a": 13.106, "b": 3.735, "c": 9.614, "beta": 120.55}, "sites": [["Gd", "2a", 0, 0, 0], ["Gd", "2a", 0.1675, 0, 0.7516], ["Gd", "2a", 0.5544, 0, 0.374], ["Bi", "2a", 0.3813, 0, 0.6203], ["Bi", "2a", 0.7773, 0, 0.1812], ["O", "2a", 0.1714, 0, 0.5049], ["O", "2a", 0.1973, 0, 0.0166], ["O", "2a", 0.3558, 0, 0.3378], ["O", "2a", 0.3719, 0, 0.8584], ["O", "2a", 0.5814, 0, 0.6367], ["O", "2a", 0.6045, 0, 0.1678], ["O", "2a", 0.9485, 0, 0.1954], ["O", "2a", 0.9749, 0, 0.7411]], "relaxed_in": "r²SCAN", "starting_structure": "a calculated one from the Materials Project"}, "values": {"neel_temperature_K": null}, "ground_state": {"method": "r²SCAN", "program": "dft", "energy_above_hull_meV_per_atom": 98, "magnetic_order": "antiferromagnetic"}, "notes_on_the_results": {"notes": ["The fit is too poor for any of the figures below to be given as a value. Such a misfit comes from couplings of more than two spins, from orbitals that are filled differently in different orders, or from longer couplings than could be fitted.", "They are fitted to E = −Σ J e·e over pairs of unit vectors, so a positive J favours parallel spins. There are 7 couplings, out to 4.2 Å, which take in those of longer bonds. Of the couplings, 3 are too small to tell from none, and taken as none. The fit misses the energies by 0.45 meV per spin, where those energies span 4.3 meV per spin. The spins are Gd1 6.9, Gd2 7.0 and Gd3 6.9 μB, by the orders' net moments.", "The chief couplings in meV, each with the first atom's number of such neighbours and how their spins lie: Gd2–Gd3 −1.05 (2 at 3.66 Å, half opposed); Gd1–Gd1 −2.30 (2 at 3.73 Å, opposed); Gd3–Gd3 −1.08 (2 at 3.73 Å, opposed); Gd1–Gd3 −0.40 (2 at 3.78 Å, half opposed).", "All of one atom's couplings add up to: Gd1 +4.60, Gd2 0.00, Gd3 +2.16 meV. In such a sum each counts as positive where it favours this order. In the model, parallel spins lie 3.2 meV per spin above this order, with the structure held.", "Cooled in UppASD, the model ends in a spiral or canted state, 0.18 meV per spin below this order. That gain is 13.8% of the cooled state's energy. In that state the Gd2–Gd3 pairs at 3.66 Å that are parallel in this order have a mean cosine of −0.49, and the Gd2–Gd3 pairs at 3.66 Å that are opposed in this order have a mean cosine of −0.48. The gain is under twice what the fit misses its own energies by, so it doesn't show which state is really lower.", "In a classical Monte Carlo (UppASD) it is disordered even at a twenty-fifth of the 18 K of mean field, so no ordering temperature or magnons are given. Its couplings of over a twentieth of the strongest join the spins only into chains. The Curie–Weiss temperature is −16 K.", "The remaining notes are on the crystal's structure and ground state.", "In r²SCAN, a gap as narrow as this crystal's is often half the real one, or less."]}, "run_times": {"this_property": ["r²SCAN single point, 38 runs (spin-polarised): from 11 s (13 atoms, 108 k-points) to 60 s (26 atoms, 48 k-points) on 16 vCPUs, summing to 17 min.", "UppASD, classical Heisenberg Monte Carlo temperature scan with the model's ground state (6 spins and 12 couplings per cell, supercells of some thousands of spins): 13 s on 16 vCPUs (AMD EPYC).", "Together these used 4.6 vCPU-hours."]}}